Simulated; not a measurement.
{"formula": "MgGa2", "space_group": "P6_3/mmc", "property": "surface energy and work function", "of": {"face": "(1 0 -1 0)", "termination": "half a plane of Mg, with Ga at 1.24 Å beneath it as cut"}, "method": {"name": "r²SCAN on a slab", "program": "dft", "known_error": "In our r²SCAN tests, work functions were 0.2 eV too low on average and up to 0.7 (37 faces of 16 crystals), and five elements' mean surface energies within 21% of measurement; compounds' are untested."}, "notes": ["The surface stress is rough: in our test on one face of a metal, it went from 0.8 to 1.9 N/m with the mesh and the thickness.", "The cut leaves half of one plane on each side, and a face that ends in a whole plane can have very different values.", "The cut breaks 40.4 Mg–Ga (2.82 to 3.25 Å), 6.7 Ga–Ga (2.58 Å) and 6.7 Mg–Mg (3.47 Å) bonds per nm², for the two new faces together.", "The slab is bare and stoichiometric. A learned potential (PET-OMat) chose its cut and starting positions, from which r²SCAN relaxed it, with its middle held. A reconstruction may have been missed, and no other thickness was tried."], "values": {"surface_energy_J_per_m2": 0.86, "work_function_eV": 3.9, "tensile_surface_stress_averaged_over_directions_N_per_m": 2.3, "outer_atoms_move_out_from_slab_middle_A": {"Mg": -0.59}}, "structure": {"cell": {"a": 4.283, "c": 6.937}, "sites": [["Mg", "2b", 0, 0, 0.25], ["Ga", "4f", "1/3", "2/3", 0.0533]], "relaxed_in": "r²SCAN", "starting_structure": "a measured one from the Crystallography Open Database", "slab": {"atoms": 24, "thickness_A": 14.8, "surface_cell": {"a": 4.28, "b": 6.94, "gamma": 90.0}}}, "ground_state": {"method": "r²SCAN", "program": "dft", "energy_above_hull_meV_per_atom": 0, "magnetic_order": "none"}, "notes_on_the_results": {"notes": ["Relaxing forms new Ga–Ga bonds of 2.80 Å in place of severed ones.", "Another cut of this face gives 0.92 J/m², as the mean of its two sides."]}, "run_times": {"this_property": ["The learned potential PET-OMat, first guess at the structure, which DFT may not use (6 atoms): 10 s on 4 vCPUs (AMD EPYC).", "The learned potential PET-OMat, screening and relaxations of candidate slabs, 3 runs (at most 112 atoms): from 31 s (1 face) to 9.3 min (12 faces) on 16 vCPUs, summing to 11 min.", "r²SCAN relaxation in a fixed cell, 6 runs (cell with vacuum): from 10 s (12 atoms, 81 k-points, 4 steps) to 57 s (30 atoms, 36 k-points, 7 steps) on 16 vCPUs (AMD EPYC), summing to 3.6 min.", "r²SCAN single point, 6 runs: from 18 s (12 atoms, 1,040 k-points) to 56 s (24 atoms, 104 k-points, cell with vacuum) on 16 vCPUs (AMD EPYC), summing to 3.4 min.", "r²SCAN single point, 4 runs: from 16 s (6 atoms, 1,690 k-points) to 80 s (6 atoms, 2,028 k-points) on 4 vCPUs (AMD EPYC), summing to 3.0 min.", "Together these used 4.9 vCPU-hours.", "These runs were for 6 cuts of its faces together."]}}